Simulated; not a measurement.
{"formula": "MgZn2Ga8", "space_group": "C2/m", "property": "orbital make-up of the electronic states", "method": {"name": "r²SCAN, with Löwdin's projections of the states", "program": "our DFT code", "known_error": "In our tests on 61 crystals, our DFT code and VASP agreed within 0.05 eV on a centre and 1 point on a share nine times in ten, but another choice of orbitals often changes a share by 10 to 60% of itself, and typically moves a centre by 0.1 eV, or by 0.3 for an early metal's d and 0.7 for a metal's p."}, "notes": ["Our DFT code projects the states on free atoms' orbitals, made orthogonal by Löwdin's method, and our own script averages over energy, so counts and shares are approximate.", "A shell's centre is the mean energy of the middle 80% of its filled states, over all its element's atoms, and its marks are the means around their 10% and 90% points. Its count includes its share of the bonds, so a formally empty shell has one too.", "In our tests against measurement (in arXiv:1505.05245 and arXiv:2007.11150), r²SCAN put the d states of Zn and Cd 1.6 to 3.2 eV too high.", "Energies are from the Fermi level, and states are counted down to −17 eV. A shell may have gaps between its marks, so its centre is a mean and needn't be a level. Weight in a distant band can pull a mark far out, and the centre too.", "Densities of states are of both spins, and are converged to about 5%, except beside narrow peaks and in dips. Those at the Fermi level are averaged over about 0.1 eV, so beside a steep edge they take in its tail.", "The rest of the states lies in shells that aren't named, such as most elements' outer s, or in no orbital, as between the atoms. Most metals' empty p shells aren't projected on, so their neighbours' counts and shares take in part of that weight."], "structure": {"cell": {"a": 15.042, "b": 3.881, "c": 6.699, "beta": 102.98}, "sites": [["Mg", "2a", 0, 0, 0], ["Zn", "4i", 0.2801, 0, 0.3892], ["Ga", "4i", 0.0992, 0, 0.421], ["Ga", "4i", 0.1774, 0, 0.8792], ["Ga", "4i", 0.3487, 0, 0.8319], ["Ga", "4i", 0.4518, 0, 0.2999]], "relaxed_in": "r²SCAN", "starting_structure": "a calculated one from the Alexandria database"}, "values": {"filled_shells": {"Zn 3d": {"electrons_per_atom": 9.9, "centre_eV": -7.81, "lower_mark_eV": -8.2, "upper_mark_eV": -7.3}, "Ga 4s": {"electrons_per_atom": 1.3, "centre_eV": -5.63, "lower_mark_eV": -10.1, "upper_mark_eV": -1.2}, "Ga 4p": {"electrons_per_atom": 2.2, "centre_eV": -4.14, "lower_mark_eV": -9.0, "upper_mark_eV": -0.7}}, "states_at_the_fermi_level_per_eV_per_atom": 0.34, "mean_states_per_eV_per_atom_in_ranges_from_the_fermi_level": {"−1.5 to 0 eV": 0.34, "−0.3 to 0 eV": 0.34, "0 to 0.3 eV": 0.34, "0 to 1.5 eV": 0.34}, "shares_at_the_fermi_level_percent": {"Ga 4p": 63, "Ga 4s": 23, "Zn 3d": 1, "the rest": 13}, "states_at_the_fermi_level_per_eV_per_atom_of_its_element": {"Zn 3d": 0.01, "Ga 4s": 0.11, "Ga 4p": 0.3}}, "ground_state": {"method": "r²SCAN", "program": "our DFT code", "energy_above_hull_meV_per_atom": 110, "magnetic_order": "none"}, "notes_on_the_results": {"notes": ["Within 1.5 eV of the Fermi level the density of states, per eV and atom and averaged over about 0.1 eV, is highest (0.36) at −0.75 eV. Within 1.5 eV of the Fermi level it is lowest (0.31) at +1.05 eV."]}, "run_times": {"this_property": ["Our DFT code, r²SCAN single point with density of states (11 atoms, 600 k-points, 3,240-point k-mesh for the density of states): 68 s on 16 vCPUs (AMD EPYC)."]}}